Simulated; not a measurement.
{"formula": "SeO2", "space_group": "P4_2/mbc", "property": "Raman spectrum", "method": {"name": "harmonic modes at Γ, from force constants by displacements in r²SCAN+rVV10, and Born charges and Raman tensors by perturbation theory in r²SCAN, with Placzek's formula for a powder's areas at 532 nm and 300 K, off resonance", "program": "The DFT code, with our own scripts for the modes, their symmetries and their areas", "known_error": "In our tests on 40 insulators, half of 110 measured Raman lines were met within 1.4%, and nine in ten within 7%; the line of largest area was the one that is measured strongest in 8 of 10 crystals (whose spectra we took from memory), and no efficiency was set against a measured one."}, "notes": ["Strongest means of largest area. Widths aren't calculated, and a narrow line may stand taller.", "Only a few kinds of bond are examined in naming a mode's motion, so it may also stretch others.", "The remaining notes are on the crystal's structure and ground state.", "The gap in r²SCAN+rVV10 is typically 20 to 30% too narrow, by our tests."], "caution": "Some of these results are doubtful; see the notes after them.", "structure": {"cell": {"a": 8.283, "c": 5.065}, "sites": [["Se", "8h", 0.1352, 0.207, 0], ["O", "8g", 0.3622, 0.8622, 0.25], ["O", "8h", 0.0586, 0.8278, 0]], "relaxed_in": "r²SCAN+rVV10", "starting_structure": "a measured one from the Crystallography Open Database"}, "values": {"lines_allowed_by_symmetry": 23, "strongest_line_cm-1": 874, "strongest_line_percent_of_area": 28, "strongest_line_efficiency_1e-9_per_cm_per_sr": 890, "total_efficiency_1e-9_per_cm_per_sr": 3200, "lines": [{"frequency_cm-1": 49, "symmetry": "Eg", "area_percent_of_strongest": null, "kinetic_energy_and_motion": "Se 75%, O 25%"}, {"frequency_cm-1": 52, "symmetry": "B1g", "area_percent_of_strongest": 1, "kinetic_energy_and_motion": "Se 70%, O 30%"}, {"frequency_cm-1": 62, "symmetry": "A1g", "area_percent_of_strongest": 1, "kinetic_energy_and_motion": "Se 76%, O 24%"}, {"frequency_cm-1": 118, "symmetry": "Eg", "area_percent_of_strongest": 2, "kinetic_energy_and_motion": "O 99%"}, {"frequency_cm-1": 120, "symmetry": "B2g", "area_percent_of_strongest": 3, "kinetic_energy_and_motion": "Se 75%, O 25%"}, {"frequency_cm-1": 135, "symmetry": "B1g", "area_percent_of_strongest": 15, "kinetic_energy_and_motion": "Se 59%, O 41%"}, {"frequency_cm-1": 194, "symmetry": "Eg", "area_percent_of_strongest": 32, "kinetic_energy_and_motion": "Se 76%, O 24%"}, {"frequency_cm-1": 209, "symmetry": "A1g", "area_percent_of_strongest": 11, "kinetic_energy_and_motion": "Se 64%, O 36%"}, {"frequency_cm-1": 212, "symmetry": "B2g", "area_percent_of_strongest": "<1", "kinetic_energy_and_motion": "Se 69%, O 31%"}, {"frequency_cm-1": 248, "symmetry": "Eg", "area_percent_of_strongest": 59, "kinetic_energy_and_motion": "O 97%"}, {"frequency_cm-1": 280, "symmetry": "B1g", "area_percent_of_strongest": 5, "kinetic_energy_and_motion": "O 67%, Se 33%"}, {"frequency_cm-1": 291, "symmetry": "A1g", "area_percent_of_strongest": 3, "kinetic_energy_and_motion": "O 80%, Se 20%"}, {"frequency_cm-1": 291, "symmetry": "Eg", "area_percent_of_strongest": 10, "kinetic_energy_and_motion": "O 83%, Se 17%"}, {"frequency_cm-1": 294, "symmetry": "B2g", "area_percent_of_strongest": 1, "kinetic_energy_and_motion": "O 84%, Se 16%"}, {"frequency_cm-1": 357, "symmetry": "B1g", "area_percent_of_strongest": 4, "kinetic_energy_and_motion": "O 84%, Se 16%"}, {"frequency_cm-1": 500, "symmetry": "Eg", "area_percent_of_strongest": 2, "kinetic_energy_and_motion": "O 96%; stretches Se–O"}, {"frequency_cm-1": 521, "symmetry": "Eg", "area_percent_of_strongest": 6, "kinetic_energy_and_motion": "O 77%, Se 23%; stretches Se–O"}, {"frequency_cm-1": 603, "symmetry": "A1g", "area_percent_of_strongest": 73, "kinetic_energy_and_motion": "O 76%, Se 24%; stretches Se–O"}, {"frequency_cm-1": 621, "symmetry": "B2g", "area_percent_of_strongest": "<1", "kinetic_energy_and_motion": "O 75%, Se 25%; stretches Se–O"}, {"frequency_cm-1": 690, "symmetry": "B1g", "area_percent_of_strongest": 14, "kinetic_energy_and_motion": "O 92%; stretches Se–O"}, {"frequency_cm-1": 874, "symmetry": "A1g", "area_percent_of_strongest": 100, "kinetic_energy_and_motion": "O 84%, Se 16%; stretches Se–O"}, {"frequency_cm-1": 901, "symmetry": "B1g", "area_percent_of_strongest": 11, "kinetic_energy_and_motion": "O 87%; stretches Se–O"}, {"frequency_cm-1": 937, "symmetry": "B2g", "area_percent_of_strongest": 2, "kinetic_energy_and_motion": "O 85%, Se 15%; stretches Se–O"}], "optical_modes_by_where_symmetry_allows_them": {"Raman": "5A1g + 6B1g + 5B2g + 7Eg", "infrared": "3A2u + 10Eu", "neither Raman nor infrared": "3A1u + 6A2g + 4B1u + 3B2u"}, "mean_electronic_permittivity": 3.92}, "ground_state": {"method": "r²SCAN+rVV10", "program": "dft", "energy_above_hull_meV_per_atom": 0, "magnetic_order": "none"}, "notes_on_the_results": {"notes": ["Its lines under 50 cm⁻¹ aren't counted among the strongest, in the shares or in the efficiencies. They lie close to the laser's own line, and their areas go nearly as the inverse square of an unsure frequency. As calculated, and in percent of the strongest line above 50 cm⁻¹, the area is 10 at 49 cm⁻¹.", "The line at 603 cm⁻¹ is 73% as strong as the strongest, so the calculation's error could make them change places.", "In the vibration at 874 cm⁻¹, with the largest move of an atom taken as 0.1 Å, the first-order changes of length include −0.01 to +0.12 Å for Se–O (1.63 to 1.80 Å long, and changing most at 1.63).", "A separate calculation of its harmonic spectrum, by frozen waves, found no imaginary mode at its own wavevectors."]}, "run_times": {"this_property": ["r²SCAN+rVV10 finite-difference Γ-point phonons with their ground state (24 atoms, 24 k-points): 63 s on 16 vCPUs (AMD EPYC).", "r²SCAN DFPT permittivity and Born charges with their ground state (24 atoms, 24 k-points, further k-points of its own for the field's response): 13 s on 16 vCPUs (AMD EPYC).", "r²SCAN DFPT Raman tensors and χ⁽²⁾ with their ground state (24 atoms, 12 k-points, 96-point k-mesh for the density and further k-points of its own for the field's response): 72 s on 16 vCPUs (AMD EPYC).", "Together these used 39 vCPU-minutes."]}}